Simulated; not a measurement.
{"formula": "FeSe", "space_group": "P4/nmm", "property": "sound speeds, the Debye temperature, and rough estimates of the thermal conductivity", "method": {"name": "Christoffel's equation for sound, starting from the crystal as relaxed in optB86b-vdW", "program": "VASP 6.6.1", "run_in": "optB86b-vdW", "by_quantity": ["Debye temperature, longitudinal speed of sound, transverse speed of sound: optB86b-vdW, from the elastic constants"], "in_general": "The elastic constants, from strained cells in the ground state's own method, give the speeds and the Debye temperature. Cahill's model gives the conductivity of a glass, and Slack's formula a rough one for the crystal, with no scattering calculated and the anharmonicity guessed from Poisson's ratio. In our test on 51 measured crystals, with r²SCAN's elastic constants, Slack's was typically off by a factor of 2.6, either way. The ground state's own program gives the stresses. Our own scripts fit the elastic constants to them, and apply the published formulas.", "caveats": ["The ground state's runs didn't search the filling of the open d or f shell, so a state of lower energy, perhaps with a gap, may have been missed."]}, "structure": {"origin_choice": 2, "cell": {"a": 3.636, "c": 5.604}, "sites": [["Fe", "2a", 0.75, 0.25, 0], ["Se", "2c", 0.25, 0.25, 0.2632]], "relaxed_in": "optB86b-vdW", "starting_structure": "a measured one from the Crystallography Open Database"}, "values": {"longitudinal_sound_speed_of_a_polycrystal_in_km/s": 3.2, "shear_sound_speed_of_a_polycrystal_in_km/s": 1.98, "Debye_mean_of_the_sound_speeds_in_km/s": 2.04, "highest_sound_speed_in_any_direction_in_km/s": 4.26, "lowest_sound_speed_in_any_direction_in_km/s": 1.5, "acoustic_impedance_of_a_polycrystal_in_MRayl": 19.4, "Debye_temperature_from_the_elastic_constants_in_K": 230, "least_lattice_thermal_conductivity_at_300_K_by_Cahill's_model_in_W/(m_K)": 0.55, "lattice_thermal_conductivity_at_300_K_by_Slack's_formula_in_W/(m_K)": null}, "notes_on_the_results": {"notes": ["Sound, from the elastic constants by VASP's optB86b-vdW: in a polycrystal 3.20 km/s lengthwise and 1.98 in shear, from a bulk modulus of 30.5 GPa, a shear modulus of 23.7 GPa and a density of 6.04 g/cm³. Its acoustic impedance is 19.4 MRayl.", "The three waves' speeds in km/s are 3.77, 3.12 and 1.50 along a; 2.40, 1.50 and 1.50 along c. Over all directions they range from 1.50 to 4.26.", "Debye temperature: 230 K, from a mean speed of 2.04 km/s, which is over the single crystal's directions and weights the slowest waves most.", "Cahill's model gives 0.55 W/(m K) at 300 K for the conductivity that its lattice would have as a glass, which is roughly the least that it could have.", "In optB86b-vdW it is a metal, whose electrons carry and scatter heat, so Slack's estimate is left out."]}, "run_times": {"this_calculation": ["The learned potential PET-OMat, finite-difference Hessian to precondition DFT's relaxation, 7 runs (8 atoms): 7 to 11 s each on 4 vCPUs (Intel Xeon), summing to 61 s.", "VASP, optB86b-vdW relaxation in a fixed cell for the elastic constants, 7 runs (8 atoms, 2,028 k-points, spin-polarised): from 32 min (3 steps) to 2.1 h (5 steps) on 16 vCPUs, summing to 10 h.", "Together these used 168 vCPU-hours."]}}